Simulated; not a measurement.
{"formula": "Li8Nb2O9", "space_group": "P-1", "property": "electronic permittivity and Born charges", "method": {"name": "HSE06 perturbation theory, with the ions held, on the structure from r²SCAN", "program": "dft", "known_error": "In our tests of HSE06 on 19 crystals without moments, the electronic permittivity was typically 2% from the measured one, and at worst 35% too low."}, "notes": ["The indices and the reflectance, at normal incidence, hold well below the gap and above the vibrations, and the polarisability is by Clausius and Mossotti's relation. A single permittivity is a mean over directions, and the single index and the reflectance follow from the mean electronic permittivity. The principal indices are listed lowest first, and the birefringence is their spread.", "Tensors have x along a and y in the plane of a and b, and a Born tensor is that of the atom at its site's listed position, with a row for each direction of the field. An element's sites are numbered in the structure's order.", "The structure's stability wasn't tested in HSE06.", "The remaining notes are on the crystal's structure and ground state.", "In a wide-gap oxide of Ti, V, Nb, Ta, Mo or W, the gap in r²SCAN is typically 0 to 15% below the measured edge of absorption, by our tests."], "structure": {"cell": {"a": 5.845, "b": 8.763, "c": 15.144, "alpha": 87.15, "beta": 79.16, "gamma": 70.65}, "sites": [["Li", "2i", 0.0216, 0.1257, 0.0429], ["Li", "2i", 0.0672, 0.6216, 0.462], ["Li", "2i", 0.0913, 0.8776, 0.7368], ["Li", "2i", 0.0957, 0.4083, 0.1429], ["Li", "2i", 0.1705, 0.6239, 0.2383], ["Li", "2i", 0.1751, 0.8702, 0.5372], ["Li", "2i", 0.2056, 0.3732, 0.9605], ["Li", "2i", 0.2445, 0.909, 0.3459], ["Li", "2i", 0.2856, 0.6274, 0.0498], ["Li", "2i", 0.2897, 0.3758, 0.7625], ["Li", "2i", 0.3297, 0.1289, 0.4456], ["Li", "2i", 0.3684, 0.8394, 0.1599], ["Li", "2i", 0.416, 0.3789, 0.5235], ["Li", "2i", 0.4395, 0.8771, 0.9781], ["Li", "2i", 0.4496, 0.1246, 0.261], ["Li", "2i", 0.4741, 0.6589, 0.6483], ["Nb", "2i", 0.0065, 0.3735, 0.3498], ["Nb", "2i", 0.1413, 0.1245, 0.8565], ["Nb", "2i", 0.2426, 0.1274, 0.6385], ["Nb", "2i", 0.3924, 0.6237, 0.8553], ["O", "2i", 0.0229, 0.3555, 0.8567], ["O", "2i", 0.0367, 0.1369, 0.5546], ["O", "2i", 0.0422, 0.8739, 0.2523], ["O", "2i", 0.1005, 0.6342, 0.9404], ["O", "2i", 0.1034, 0.3764, 0.6574], ["O", "2i", 0.1302, 0.1431, 0.3436], ["O", "2i", 0.1462, 0.8877, 0.0629], ["O", "2i", 0.193, 0.6235, 0.7494], ["O", "2i", 0.2053, 0.3842, 0.4365], ["O", "2i", 0.2638, 0.8731, 0.8429], ["O", "2i", 0.2775, 0.6142, 0.5593], ["O", "2i", 0.3094, 0.3725, 0.2471], ["O", "2i", 0.3401, 0.113, 0.9437], ["O", "2i", 0.359, 0.8961, 0.643], ["O", "2i", 0.4217, 0.364, 0.0563], ["O", "2i", 0.4238, 0.1251, 0.7506], ["O", "2i", 0.4747, 0.8575, 0.441], ["O", "2i", 0.4882, 0.6059, 0.1558]], "relaxed_in": "r²SCAN", "starting_structure": "a calculated one from the Materials Project"}, "values": {"electronic_permittivity": 3.51, "refractive_index": 1.87, "principal_refractive_indices": [1.846, 1.876, 1.897], "birefringence": 0.051, "reflectance_below_the_gap": 0.092, "electronic_polarisability_Å3_per_formula_unit": 19.5, "electronic_permittivity_tensor": [[3.41, -0.02, -0.01], [-0.02, 3.6, 0], [-0.01, 0, 3.52]], "born_charges_e": [{"site": "Li1", "mean": 0.99, "tensor": [[0.67, 0, -0.19], [0, 1.04, 0], [-0.12, 0.03, 1.26]]}, {"site": "Li2", "mean": 1.0, "tensor": [[0.68, -0.02, 0.18], [0, 1.03, 0.01], [0.11, -0.02, 1.27]]}, {"site": "Li3", "mean": 0.94, "tensor": [[0.92, 0.21, 0.13], [0.35, 1.06, -0.04], [0.12, 0.02, 0.84]]}, {"site": "Li4", "mean": 1.06, "tensor": [[1.29, 0.02, 0.02], [0.01, 1.04, -0.01], [-0.02, -0.06, 0.85]]}, {"site": "Li5", "mean": 0.93, "tensor": [[0.9, -0.19, -0.13], [-0.35, 1.05, -0.04], [-0.13, -0.01, 0.84]]}, {"site": "Li6", "mean": 1.22, "tensor": [[1.3, 0.29, -0.01], [0.28, 1.05, -0.03], [0.01, -0.01, 1.32]]}, {"site": "Li7", "mean": 1.22, "tensor": [[1.28, 0.3, 0], [0.29, 1.06, 0.04], [0.02, -0.01, 1.32]]}, {"site": "Li8", "mean": 1.18, "tensor": [[1.57, 0.01, 0.01], [0.01, 1.09, 0.02], [-0.02, 0.08, 0.88]]}, {"site": "Li9", "mean": 1.03, "tensor": [[0.79, -0.3, -0.02], [-0.32, 1.01, -0.01], [-0.02, -0.04, 1.3]]}, {"site": "Li10", "mean": 0.94, "tensor": [[0.93, 0.16, 0.14], [0.36, 1.06, -0.03], [0.13, -0.06, 0.84]]}, {"site": "Li11", "mean": 1.03, "tensor": [[0.79, -0.3, 0.01], [-0.33, 1.01, -0.02], [-0.02, 0, 1.27]]}, {"site": "Li12", "mean": 1.16, "tensor": [[1.56, 0, 0.02], [0, 1.08, 0.04], [-0.02, 0.09, 0.85]]}, {"site": "Li13", "mean": 1.2, "tensor": [[1.22, 0.02, -0.16], [0, 1.1, 0.05], [-0.1, 0.02, 1.28]]}, {"site": "Li14", "mean": 1.2, "tensor": [[1.25, -0.01, 0.15], [0, 1.09, -0.04], [0.11, 0, 1.25]]}, {"site": "Li15", "mean": 0.94, "tensor": [[0.91, -0.18, -0.13], [-0.35, 1.06, -0.04], [-0.12, 0.01, 0.85]]}, {"site": "Li16", "mean": 1.06, "tensor": [[1.3, 0.01, -0.04], [0, 1.04, -0.03], [0.02, -0.06, 0.83]]}, {"site": "Nb1", "mean": 6.28, "tensor": [[6.27, -0.08, 0.08], [0.01, 6.47, 0.02], [0.1, 0.14, 6.1]]}, {"site": "Nb2", "mean": 5.62, "tensor": [[4.59, -0.04, -0.08], [0.02, 6.34, -0.03], [-0.07, -0.16, 5.91]]}, {"site": "Nb3", "mean": 5.5, "tensor": [[4.49, -0.11, -0.07], [-0.14, 6.3, -0.03], [-0.05, -0.18, 5.71]]}, {"site": "Nb4", "mean": 6.15, "tensor": [[6.18, -0.09, -0.02], [-0.17, 6.34, 0.07], [-0.06, 0.15, 5.92]]}, {"site": "O1", "mean": -2.08, "tensor": [[-1.36, 0.07, 0.06], [0.04, -3.4, 0.04], [0.02, 0.1, -1.48]]}, {"site": "O2", "mean": -2.11, "tensor": [[-2.39, 0.03, -0.92], [-0.02, -1.5, 0.16], [-1.0, 0.13, -2.44]]}, {"site": "O3", "mean": -2.28, "tensor": [[-2.23, 0, 0.03], [-0.01, -1.65, 0.02], [0.02, -0.04, -2.97]]}, {"site": "O4", "mean": -2.19, "tensor": [[-2.57, 0.04, 0.87], [-0.07, -1.51, -0.13], [0.94, -0.1, -2.49]]}, {"site": "O5", "mean": -2.58, "tensor": [[-1.12, 0.01, -0.03], [-0.03, -5.04, -0.09], [-0.01, -0.1, -1.58]]}, {"site": "O6", "mean": -2.16, "tensor": [[-1.63, 0.08, -0.05], [0.07, -3.44, -0.14], [-0.01, -0.1, -1.4]]}, {"site": "O7", "mean": -2.12, "tensor": [[-2.35, -0.02, 0.91], [0.07, -1.58, 0.07], [1.0, 0.11, -2.42]]}, {"site": "O8", "mean": -2.57, "tensor": [[-3.17, -0.09, -1.75], [-0.27, -1.56, 0.08], [-1.57, 0.11, -2.96]]}, {"site": "O9", "mean": -2.19, "tensor": [[-2.42, -0.02, -0.86], [0.13, -1.58, -0.02], [-0.95, -0.09, -2.57]]}, {"site": "O10", "mean": -2.57, "tensor": [[-1.15, 0.02, 0.05], [0.01, -4.99, 0.07], [0.02, -0.04, -1.58]]}, {"site": "O11", "mean": -2.26, "tensor": [[-2.64, 0.04, 0.9], [-0.1, -1.52, -0.06], [0.95, -0.11, -2.6]]}, {"site": "O12", "mean": -2.55, "tensor": [[-3.15, 0.1, 1.7], [0.28, -1.57, 0.09], [1.55, 0.11, -2.94]]}, {"site": "O13", "mean": -2.19, "tensor": [[-2.54, 0.03, -0.94], [-0.05, -1.52, 0.1], [-1.01, 0.12, -2.51]]}, {"site": "O14", "mean": -2.07, "tensor": [[-1.34, 0.07, 0.08], [0.05, -3.4, 0.14], [0, 0.11, -1.48]]}, {"site": "O15", "mean": -2.18, "tensor": [[-2.51, -0.04, -0.89], [0.13, -1.48, 0.04], [-0.95, -0.09, -2.55]]}, {"site": "O16", "mean": -2.27, "tensor": [[-2.22, 0, 0.11], [0.01, -1.62, -0.01], [0.12, -0.04, -2.97]]}, {"site": "O17", "mean": -2.12, "tensor": [[-2.51, -0.06, 0.91], [0.09, -1.51, -0.01], [1.0, 0.15, -2.34]]}, {"site": "O18", "mean": -2.15, "tensor": [[-1.62, 0.03, -0.07], [0.02, -3.42, -0.26], [-0.01, -0.14, -1.41]]}]}, "ground_state": {"method": "r²SCAN", "program": "dft", "energy_above_hull_meV_per_atom": 0, "magnetic_order": "none"}, "run_times": {"this_property": ["HSE06 single point (76 atoms, 6 k-points): 34 s on 16 vCPUs (Intel Xeon).", "HSE06 DFPT permittivity and Born charges with their ground state (76 atoms, 6 k-points, further k-points of its own for the field's response): 2.4 min on 32 vCPUs (AMD EPYC).", "Together these used 87 vCPU-minutes."]}}